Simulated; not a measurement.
{"formula": "InAlTe3", "space_group": "Cc", "property": "point defect", "of": {"defect": "interstitial Al"}, "method": {"name": "r²SCAN+rVV10 supercell at one k-point, searched from several starting structures in PBEsol, corrected for its size, and set against HSE06's band edges", "program": "VASP 6.6.1, with our DFT code for the band edges and the permittivity, and pydefect 0.10.1 for the correction"}, "notes": ["Charges from +3 to −3 were calculated, in a supercell of 50 atoms whose images lie 11.8 Å apart. There, at one mean-value k-point, away from Γ, VASP relaxed 15 defect structures with PBEsol, and then, with r²SCAN+rVV10, the best at each charge that the defect held. A relaxation stops, often at its first step in the second functional, once it is predicted to gain under 4 meV more in the first or 8 meV in the second, and that gain is counted. One that runs out of steps may have up to 50 meV left. The size correction (after Kumagai and Oba) uses a static permittivity of 10.4 to 13.3 by axis.", "Each charge's spin was chosen at a k-point that splits degenerate levels, and in PBEsol unless another came close there, so a higher one may be the true one. Only its likeliest places were calculated, so a lower one may have been missed. Only the nearest neighbours are listed, so longer bonds may be left out.", "The remaining notes are on the crystal's structure and ground state.", "The gap in r²SCAN+rVV10 is typically 20 to 30% too narrow, by our tests.", "With spin–orbit coupling a gap in r²SCAN+rVV10 is usually too narrow, so it needn't be nearer the real one than the gap without."], "caution": "Some of these results are doubtful; see the notes after them.", "structure": {"cell": {"a": 7.405, "b": 13.027, "c": 7.349, "beta": 106.73}, "sites": [["In", "4a", 0, 0.2481, 0], ["Al", "4a", 0.0296, 0.4167, 0.5079], ["Te", "4a", 0.3629, 0.0712, 0.6335], ["Te", "4a", 0.3873, 0.4259, 0.6466], ["Te", "4a", 0.4001, 0.2603, 0.0996]], "relaxed_in": "r²SCAN+rVV10", "starting_structure": "a calculated one, made by putting other elements into a structure from the Materials Project or the Crystallography Open Database and relaxing it with the learned potential PET-OMat"}, "values": {"stable_charges": null, "transition_levels": null, "formation_energy_with_fermi_level_at_valence_band_top_eV": null, "formation_energy_with_fermi_level_in_mid_gap_eV": null}, "ground_state": {"method": "r²SCAN+rVV10", "program": "our DFT code", "energy_above_hull_meV_per_atom": 0, "magnetic_order": "none"}, "notes_on_the_results": {"notes": ["The band edges are HSE06's, by our DFT code, 1.6 eV apart. Aligned by the mean electrostatic potential, HSE06's valence-band top lies 0.24 eV below r²SCAN+rVV10's, and its conduction-band bottom 0.17 eV above r²SCAN+rVV10's, whose gap is 1.20 eV with the supercell's settings. These values leave out spin–orbit coupling, which narrows the ground state's gap by 0.14 eV. Unless it is said below, a deep level stays put while those edges move, so its depth changes by that edge's shift.", "The defect's levels aren't settled, since at a charge of −3 the whole cell rearranged. Started from the same rearrangement, the perfect supercell gains nothing that matters in PBEsol, so the rearrangement is the defect's own, and reaches too far for this cell.", "The study goes on without counting those runs of the defect, so none of the numbers below is settled. That leaves no calculated state at a charge of −3, though one there may be stable. It may lie far lower, so any formation energy below may be far too high, and any charge beyond those that were calculated is a guess. As the Fermi level rises through the gap, the defect's charge goes from +3 to +2, then +1, then −1, then −2. (+3/+2) lies 0.76 eV above the valence-band top and 0.85 eV below the conduction-band bottom: its electron traps itself on and around one In (one with 4 Te neighbours). That comes from the closed shell's own orbital, counted from the band edge, which avoids the self-interaction that spreads such a carrier. This level moves with that edge, so HSE06's shift is no part of its depth. In our tests an electron that spreads this far over its neighbours came out up to 1 eV deeper than in HSE06, where that charge often wasn't stable. (+2/+1) isn't settled: it comes out 1.02 eV above the valence-band top and 0.59 eV below the conduction-band bottom, but would move towards the trapped electron's level by as much as that one is too deep. The crossing (+3/+1) doesn't depend on that, and lies 0.89 eV above the valence-band top. (+1/−1) lies 1.30 eV above the valence-band top and 0.30 eV below the conduction-band bottom. It takes more than one electron at once (negative U), and there the charge 0 lies 0.12 eV higher. (−1/−2) lies 1.49 eV above the valence-band top and 0.11 eV below the conduction-band bottom.", "At a charge of +3, it has 4 Te at 2.63 to 2.70 Å. At a charge of +1, it has 5 Te at 2.75 to 3.18 Å, 1 In at 3.16 Å and 1 Al at 3.24 Å. At a charge of −1, it has 4 Te at 2.59 to 3.05 Å, 1 In at 2.62 Å and 2 Al at 2.98 to 3.10 Å. At a charge of −2, with one unpaired electron and 55% of the atoms' spin on one In and two Te, it has 4 Te at 2.64 to 2.78 Å and 2 In at 2.79 to 3.16 Å, and one In atom has moved 1.3 Å off its site. At a charge of +2 the defect has the trapped electron. 34% of its orbital is on one In, with 46% in all on four Te nearby. The In's 4 bonds to Te, of 2.80 to 2.86 Å, lengthen by between 0.11 and 0.15 Å.", "Formation energy, not settled: 2.20 eV with the Fermi level in mid-gap (−0.16 eV at the valence-band top and 2.51 eV at the conduction-band bottom), under the conditions of growth that favour the defect most, with a chemical potential, counted from the element at 0 K, of −0.78 eV for Al, in equilibrium with solid Al₂Te₃ from the Materials Project and solid InTe (structure by analogy). Under the conditions that favour it least, it costs 0.51 eV more. Where the energy is below zero, the defect would form until it had moved the Fermi level.", "At a charge of +2 the defect can capture a hole from the valence-band top, which frees 0.76 eV. Its luminescence isn't settled, since its levels aren't, so these numbers are only for information. The atoms then move, by 5.1 amu^½ Å in mass-weighted distance, and give 0.38 eV to phonons, so the emission peaks at 0.38 eV. Of that relaxation, 0.06 eV is the correction for the cell's size, mostly for the ions' polarisation beyond it. The motion and its forces are only those within the cell. By the forces that set off that motion, the phonons' mean energy is 18 meV, and so the Huang–Rhys factor is 21. That makes the band 0.19 eV wide at half its height in the cold, and 0.34 eV at 300 K. The two states' parabolas cross 0.10 eV up, which is the classical barrier to capture without light. Any error in HSE06's gap passes into these energies.", "At a charge of −1 and −3 at least one starting structure didn't settle, or rearranged the whole cell, and is left out. That near the conduction-band bottom, and at so high a charge, (−1/−2) may not lie in the gap at all, given the error of the correction for the cell's size.", "These further numbers aren't settled. A state at a charge of −3 isn't counted, since the whole cell rearranged. If it is counted, then by r²SCAN+rVV10's own states, at +3, +2, +1, 0, −1, −2 and −3, without the trapped one, (−1/−3) lies 0.25 eV below the conduction-band bottom."], "on_the_method": {"known_error": "This sort of defect wasn't checked systematically, but donors' levels deeper than 0.1 eV were 0.4 eV from measured ones on average, and anion vacancies' 0.6 eV; formation energies were 0.5 eV off for Schottky and Frenkel pairs, nearly all in halides, and a like calculation of neutral oxygen vacancies was 0.8 eV off."}}, "run_times": {"this_property": ["Our DFT code, r²SCAN single point, 2 runs (10 atoms): 8 s (3×3×3 k-mesh) and 29 s (5×5×5 k-mesh) on 4 vCPUs (Intel Xeon 6975P-C).", "Our DFT code, r²SCAN single point with band energies, 2 runs (10 atoms, 3×3×3 k-mesh): 10 s (bands at 26 k-points) and 93 s (bands at 79 k-points) on 4 vCPUs (AMD EPYC).", "Our DFT code, r²SCAN single point with band energies (10 atoms, 3×3×3 k-mesh, bands at 17 k-points): 6 s on 16 vCPUs (Intel Xeon).", "Our DFT code, HSE06 single point with band energies (10 atoms, 45 k-points, bands at 4 k-points): 2.6 min on 16 vCPUs (AMD EPYC).", "Our DFT code, r²SCAN single point with band energies (10 atoms, 4×4×4 k-mesh, bands at 4 k-points): 19 s on 4 vCPUs (AMD EPYC).", "Our DFT code, r²SCAN DFPT Γ-point phonons, permittivity and Born charges with their ground state (10 atoms, 45 k-points, 5×5×5 k-mesh for the density and further k-points of its own for the field's response): 2.6 min on 16 vCPUs (AMD EPYC).", "pydefect, finite-size charge corrections, 26 runs: 2 to 5 s each on 4 vCPUs (AMD EPYC), summing to 82 s.", "Its runs, timed or not, include those on the perfect crystal, and any on an element, but not those behind its hull of competing phases."]}}